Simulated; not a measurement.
{"formula": "SnP2O6", "space_group": "C2/c", "property": "relaxed structure and formation energy", "method": {"name": "r²SCAN", "program": "dft", "known_error": "On oxides and halides in our tests, it missed measured formation enthalpies by 0.07 eV per atom and volumes by 1% on average. Its competing phases and elements may have used any of our builds. Put on one zero, their energies agreed within 0.13 meV per atom in nine of ten, but about one magnetic run in fifty ended in another state."}, "notes": ["The values with spin–orbit coupling rest on a further run, with no atom moved. All the others leave it out.", "The hull is built from a list of measured and predicted phases of these elements, in the same method. Most of those were relaxed by a learned potential and then loosely by DFT, which in a few left the potential's cell as it was.", "A label such as Sn1 counts that element's sites, in the structure's order.", "The formation energy is relative to grey Sn, black P (measured enthalpies usually start from red P or else from white P, which lies higher) and O₂ molecules.", "The relaxed crystal is itself among the listed phases, one from the Materials Project.", "The gap in r²SCAN is typically 20 to 30% too narrow, by our tests."], "caution": "Some of these results are doubtful; see the notes after them.", "values": {"formation_energy_eV_per_atom": -2.067, "energy_above_hull_meV_per_atom": 69, "cohesive_energy_eV_per_atom": 5.08, "band_gap_eV": 3.54, "gap_is_direct": false, "least_direct_gap_eV": 3.65, "density_g_per_cm3": 3.11, "volume_Å3_per_atom": 16.44, "magnetic_order": "none", "formation_energy_with_spin_orbit_eV_per_atom": -2.063, "band_gap_with_spin_orbit_eV": 3.5, "least_direct_gap_with_spin_orbit_eV": 3.6, "dimensions_of_bonding": 3, "is_polar": false, "nearest_neighbours_Å": {"P–O": 1.48, "Sn–O": 2.14}, "neighbours": {"Sn1": "6 O (2 at 2.43, 2 at 2.44 and 2 at 2.55 Å) [SnO₆ octahedron, angles 81 to 99°]", "Sn2": "4 O (2 at 2.14 and 2 at 2.54 Å, the nearest two 86° apart) [SnO₄, with angles of 86, 91, 101 and 164°]", "P1 and P2": "4 O at 1.48 to 1.61 Å", "O1 and O5": "1 P at 1.48 to 1.49 Å and 1 Sn at 2.43 to 2.44 Å (P–O–Sn 126 to 169°)", "O2": "1 P at 1.50 Å and 1 Sn at 2.14 Å (P–O–Sn 166°)", "O3 and O4": "2 P at 1.59 to 1.61 Å (130 to 137° apart)", "O6": "1 P at 1.50 Å and 2 Sn at 2.54 and 2.55 Å"}, "shortest_distances_of_other_pairs_Å": {"Sn–Sn": 3.83}, "lowest_mixture_of_other_formulas": [{"formula": "SnP2O7", "space_group": "P-1", "share_of_atoms": 0.794, "formation_energy_eV_per_atom": -2.238, "structure_is_from": "the Materials Project"}, {"formula": "Sn2P2O7", "space_group": "P-1", "share_of_atoms": 0.175, "formation_energy_eV_per_atom": -2.061, "structure_is_from": "the Materials Project"}, {"formula": "P", "share_of_atoms": 0.032}], "energy_above_that_mixture_meV_per_atom": 69}, "measured": ["Measured on Sn(PO3)2 (amorphous): density 3.38 g/cm³ (296 K)."], "structure": {"cell": {"a": 13.459, "b": 9.277, "c": 11.206, "beta": 122.23}, "sites": [["Sn", "4c", 0.25, 0.25, 0], ["Sn", "4e", 0, 0.4957, 0.25], ["P", "8f", -0.0132, 0.2028, 0.4525], ["P", "8f", 0.1869, 0.0282, 0.6718], ["O", "8f", 0.0489, 0.2333, 0.9452], ["O", "8f", 0.0106, 0.3269, 0.3861], ["O", "8f", 0.1071, 0.101, 0.1728], ["O", "8f", 0.1017, 0.1046, 0.5223], ["O", "8f", 0.219, 0.1238, 0.7925], ["O", "8f", 0.2164, 0.4658, 0.8419]], "relaxed_in": "r²SCAN", "before_relaxation": {"source": "a calculated one from the Materials Project", "space_group": "C2/c", "cell": {"a": 13.323, "b": 9.144, "c": 11.341, "beta": 122.06}, "sites": [["Sn", "4c", 0.25, 0.25, 0], ["Sn", "4e", 0, 0.5113, 0.25], ["P", "8f", 0.0111, 0.2172, 0.4795], ["P", "8f", 0.1838, 0.0047, 0.6893], ["O", "8f", 0.0375, 0.2465, 0.929], ["O", "8f", 0.0372, 0.3441, 0.4154], ["O", "8f", 0.0755, 0.1074, 0.146], ["O", "8f", 0.131, 0.1223, 0.5625], ["O", "8f", 0.2139, 0.0727, 0.8234], ["O", "8f", 0.2179, 0.4286, 0.8173]]}}, "notes_on_the_results": {"notes": ["DFT reaches this structure both by itself and after a learned potential has taken the relaxation's first steps. No distortion of lower symmetry was looked for, except any that an order of spins or orbitals brings, so the crystal may be unstable against one.", "Its formula gives only the ratio of its atoms. Judged by their distances, some form P4O12 groups.", "The crystal's relaxation moved far from the starting structure.", "Through its 6 O, Sn1 shares corners with 2 Sn (Sn–O–Sn 98°) and 6 P. Through its 4 O, Sn2 shares corners with 2 Sn (Sn–O–Sn 98°) and 4 P. Through its 4 O, P1 shares corners with 2 Sn and 2 P (P–O–P 130 to 137°). Through its 4 O, P2 shares corners with 3 Sn and 2 P (P–O–P 130 to 137°).", "Another structure of this formula, one from the Materials Project in space group Pbca, lies 55 meV per atom below the crystal. That structure has a formation energy of −2.121 eV per atom and 15.9 Å³ per atom, and is listed with 72 atoms in its primitive cell. On its own mesh of k-points, that structure's gap is 4.3 eV in r²SCAN.", "No moments survive from a start with parallel spins.", "The band gap is indirect, from the zone-boundary point k = (1, 0, 0) to the zone-boundary point k = (0.5, 0.5, −0.5). The least direct gap lies at the zone-boundary point k = (1, 0, 0). Here k is in the reciprocal axes of the conventional cell."]}, "run_times": {"relaxation_and_ground_state": ["The learned potential PET-MAD, first guess at the structure, which DFT may not use (36 atoms): 26 s on 4 vCPUs (Intel Xeon).", "r²SCAN single point, 3 runs (36 atoms): from 20 s (18 k-points, spin-polarised) to 23 s (64 k-points) on 16 vCPUs (Intel Xeon), summing to 66 s.", "r²SCAN single point (36 atoms, 15 k-points): 19 s on 4 vCPUs (Intel Xeon).", "r²SCAN relaxation, 2 runs (36 atoms): 22 s (18 k-points, 8 steps) and 29 s (15 k-points, 10 steps) on 16 vCPUs (Intel Xeon).", "r²SCAN single point with band energies, 3 runs (36 atoms, 18 k-points): from 18 s (bands at 15 k-points) to 31 s (bands at 60 k-points) on 16 vCPUs (Intel Xeon), summing to 69 s.", "r²SCAN+SOC single point with band energies (36 atoms, 15 k-points, bands at 9 k-points): 11 s on 16 vCPUs (AMD EPYC).", "Together these used 56 vCPU-minutes."]}}